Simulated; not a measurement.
{"material": "amorphous SiO₂/largely crystalline HfO₂ with an oxide layer of 50% Li and 50% Nb", "family": "dipole layers between amorphous silica and largely crystalline hafnia", "design": {"dopant": "Li", "codopant": "Nb", "share": 50}, "added_cations_1e14_per_cm2": {"Li": 3.63, "Nb": 3.63}, "method": "Learned potentials made this structure. NEP89 quenched the two films, and PET-MAD relaxed them, and then, with every mass set to 25 u, melted the middle of the stack at 5000 K, held it at 3200 K for 4.5 ps, cooled it to 1400 K in 9 ps and then to 100 K, and relaxed it. r²SCAN at 500 eV (PAW, Γ point, dipole correction) then relaxed it for up to 12 steps, towards 0.12 eV/Å. Atoms tagged 0 stayed where the potentials put them, and those tagged 2 moved as one body. The undoped stacks' and crystalline oxides' values were calculated beforehand in the DFT code, with the same PAW files. A threshold shift is the vacuum step of a blank, which is the same stack with a layer of HfO₂, less this stack's.", "check_against_measurements": "This method missed its check: for six elements, differences between mean shifts were 0.32 V off, where 0.25 was allowed and predicting no change gives 0.44. That supports a large change's direction, and not its size. The other quantities are unchecked. No measured shift was compared for Li. No measured shift was compared for Nb.", "limits": "There is no silicon channel, gate metal or fixed charge, and the layer was put at the interface by hand. The potentials have no explicit long-range electrostatics. PET-MAD's energies favour large dipoles more than r²SCAN's do, so it probably exaggerates differences between layers. The slab's free faces can set its gap. The melt's height is fixed by an assumed volume for each oxide, which the added thickness mostly repeats.", "note": "This is one small glass. Its step scatters from glass to glass by 0.6 to 1.2 V, depending on the layer, so only the mean of many is a prediction. A state's shares are as the DFT code divides it among the atoms, and another division would give other shares.", "zero_of_the_shifts": "The blank only adds HfO₂ to HfO₂, which should shift nothing, yet its vacuum step lies 0.26 ± 0.05 V from that of the stack with no layer, for an unknown cause. So the zero of these shifts is unsure by about that much, and those from the blank were mostly more negative than the measured ones.", "threshold_shift_of_all_cells_V": {"mean": -0.575, "standard_error": 0.079, "cells": 125, "mean_from_the_stack_with_no_layer": -0.315}, "r2SCAN": {"vacuum_step_hafnia_less_silica_eV": -0.131, "slab_gap_eV": 3.084, "highest_filled_state_shares": {"O": 0.95, "Si": 0.0, "Hf": 0.05, "Li": 0.0, "Nb": 0.0}, "lowest_empty_state_shares": {"O": 0.35, "Si": 0.0, "Hf": 0.05, "Li": 0.0, "Nb": 0.6}, "threshold_shift_V": -1.331, "largest_force_left_eV_per_angstrom": 0.089, "dopants": {"Li": {"effective_coordination_number": 2.61, "oxygen_bond_angstrom": 1.928, "share_of_its_oxygens_on_Si": 0.4, "share_of_its_oxygens_on_Hf": 0.7}, "Nb": {"effective_coordination_number": 4.09, "oxygen_bond_angstrom": 1.867, "share_of_its_oxygens_on_Si": 0.2, "share_of_its_oxygens_on_Hf": 0.67}}, "Si_O_Si_bridges": 43, "oxygens_on_one_Si": 10, "O_O_bonds": 0}, "structure_from_the_learned_potentials": {"cell_angstrom": [10.5, 10.5, 29.0], "elements": "O Si O O O O O O O O O O O Si Si Si O O Si Si O O O O Si Si O Si Si O Si O Si O O O O Si O Si Si O O O Si O O O O O Si O O O O O O O Si O Si O Si O O Si Si Si Si O O O Hf O O Hf Hf O O O O O O O O O O O O Hf O O O Hf O Hf O O O O O O Hf O Hf O O Hf Hf Hf O O Hf O O O Hf Hf O O O O Hf O Hf Hf O Hf O Hf O Hf O O Hf Hf O O O Hf O O O Hf O O Li O O O Nb Li Nb O O Li O O O O O Nb Nb Li", "tags": "01100111000100001100110111110001100100111000001010010110000111100011001111121122222111212221111211212221112211212222112211212122112221122211121211111111111111111111", "positions_angstrom": [[9.02, 7.674, 6.212], [7.973, 8.133, 12.336], [0.88, 7.344, 10.691], [6.569, 7.898, 8.821], [5.704, 0.952, 7.863], [10.277, 0.629, 12.825], [7.439, 6.704, 12.884], [2.926, 1.628, 9.834], [7.184, 9.766, 6.274], [5.627, 4.313, 5.646], [6.888, 3.154, 7.53], [1.15, 3.83, 12.03], [9.786, 10.264, 6.171], [10.114, 6.482, 6.55], [3.222, 9.884, 6.492], [6.782, 3.162, 5.902], [8.371, 8.147, 10.755], [0.831, 7.116, 14.54], [4.653, 4.762, 6.911], [9.652, 3.538, 6.186], [5.651, 6.021, 10.487], [10.003, 4.67, 10.171], [3.261, 10.345, 8.044], [5.513, 2.586, 9.951], [8.386, 5.679, 13.778], [2.243, 6.681, 10.043], [1.712, 9.926, 10.315], [0.273, 8.516, 13.913], [9.175, 4.836, 8.808], [6.327, 1.685, 5.411], [5.993, 0.391, 6.339], [6.94, 10.222, 10.094], [4.206, 1.933, 10.765], [0.166, 2.249, 6.045], [3.303, 5.57, 6.487], [3.181, 7.801, 10.918], [5.41, 5.811, 7.877], [2.508, 6.942, 6.904], [4.799, 0.586, 11.484], [6.496, 3.999, 15.183], [7.676, 8.894, 9.483], [2.224, 7.022, 8.496], [3.272, 8.268, 6.411], [9.987, 6.098, 8.142], [8.67, 9.215, 6.702], [1.891, 0.118, 5.87], [3.668, 8.05, 15.091], [4.352, 3.371, 7.748], [7.543, 4.269, 13.939], [10.084, 5.055, 5.739], [0.534, 0.724, 6.574], [9.074, 3.01, 11.754], [1.067, 7.062, 6.192], [3.809, 3.203, 11.7], [3.116, 5.413, 12.957], [8.748, 9.251, 8.324], [8.274, 3.358, 5.33], [9.363, 3.619, 7.769], [5.638, 2.512, 8.336], [6.17, 5.392, 15.928], [6.385, 0.063, 11.593], [8.673, 6.273, 15.23], [10.106, 4.242, 11.714], [4.597, 10.316, 5.771], [0.81, 0.624, 8.203], [6.348, 6.304, 9.077], [2.653, 4.37, 11.815], [1.746, 8.631, 11.252], [2.168, 0.381, 9.093], [7.698, 5.417, 9.072], [8.966, 8.248, 17.802], [2.638, 5.171, 10.382], [0.876, 1.073, 14.683], [2.74, 0.224, 15.495], [7.138, 8.985, 19.95], [1.942, 0.75, 23.237], [1.79, 9.788, 19.526], [0.264, 3.413, 20.05], [3.691, 7.149, 23.669], [3.691, 9.956, 23.61], [7.19, 9.958, 23.617], [7.193, 1.9, 23.668], [3.692, 4.707, 23.615], [7.13, 8.756, 15.728], [5.452, 1.342, 19.116], [3.321, 6.138, 18.897], [8.932, 4.754, 21.661], [7.568, 0.451, 17.81], [8.941, 7.475, 21.854], [8.941, 0.753, 23.24], [5.44, 10.002, 21.656], [5.381, 3.824, 18.107], [0.172, 8.598, 19.964], [5.438, 9.852, 19.406], [2.406, 1.03, 18.792], [1.942, 6.001, 23.242], [9.931, 2.652, 14.367], [7.107, 2.861, 16.193], [8.931, 10.002, 21.655], [2.046, 8.83, 17.678], [7.19, 4.709, 23.623], [5.441, 4.753, 21.66], [5.443, 0.752, 23.241], [7.994, 5.597, 18.215], [4.691, 5.671, 17.548], [3.688, 9.077, 19.948], [3.692, 1.897, 23.667], [0.192, 3.338, 22.142], [0.521, 2.194, 18.345], [1.95, 4.947, 19.577], [1.939, 4.749, 21.659], [9.12, 3.04, 18.064], [3.694, 8.587, 22.138], [1.942, 2.223, 21.85], [5.442, 7.474, 21.856], [1.939, 9.998, 21.654], [2.661, 6.412, 14.614], [9.091, 4.638, 19.5], [0.19, 9.957, 23.607], [0.193, 7.149, 23.667], [10.435, 0.437, 19.132], [0.417, 1.674, 16.472], [0.192, 8.586, 22.137], [5.391, 0.474, 14.87], [7.192, 3.343, 22.144], [8.964, 9.545, 19.245], [7.193, 7.151, 23.67], [3.692, 3.338, 22.141], [4.894, 9.862, 17.365], [7.022, 2.567, 18.283], [0.194, 1.898, 23.666], [8.94, 6.003, 23.245], [5.444, 2.225, 21.855], [0.209, 5.836, 19.133], [7.611, 6.962, 16.85], [5.443, 6.002, 23.245], [8.942, 2.226, 21.853], [0.191, 4.707, 23.612], [5.776, 7.29, 17.693], [3.796, 2.502, 18.552], [3.505, 3.558, 20.127], [1.942, 7.472, 21.852], [2.021, 3.574, 18.066], [7.191, 8.592, 22.141], [2.492, 2.078, 13.882], [3.866, 2.341, 16.514], [5.879, 4.335, 11.161], [7.439, 3.39, 20.008], [9.313, 8.456, 13.182], [9.661, 5.352, 12.809], [6.948, 0.006, 15.939], [4.926, 7.287, 11.524], [3.36, 9.303, 16.447], [3.257, 5.474, 16.146], [7.147, 1.246, 12.327], [0.195, 7.436, 18.23], [0.333, 9.667, 15.008], [8.202, 0.685, 14.813], [1.459, 8.898, 12.79], [6.644, 9.145, 12.42], [5.21, 3.37, 14.378], [4.092, 1.895, 14.817], [8.891, 1.712, 13.138], [9.181, 2.717, 16.103]]}, "structure_after_r2SCAN": {"cell_angstrom": [10.5, 10.5, 29.0], "elements": "O Si O O O O O O O O O O O Si Si Si O O Si Si O O O O Si Si O Si Si O Si O Si O O O O Si O Si Si O O O Si O O O O O Si O O O O O O O Si O Si O Si O O Si Si Si Si O O O Hf O O Hf Hf O O O O O O O O O O O O Hf O O O Hf O Hf O O O O O O Hf O Hf O O Hf Hf Hf O O Hf O O O Hf Hf O O O O Hf O Hf Hf O Hf O Hf O Hf O O Hf Hf O O O Hf O O O Hf O O Li O O O Nb Li Nb O O Li O O O O O Nb Nb Li", "tags": "01100111000100001100110111110001100100111000001010010110000111100011001111121122222111212221111211212221112211212222112211212122112221122211121211111111111111111111", "positions_angstrom": [[9.02, 7.674, 6.212], [7.885, 8.049, 12.324], [0.836, 7.337, 10.649], [6.569, 7.898, 8.821], [5.704, 0.952, 7.863], [10.164, 0.534, 12.919], [7.339, 6.62, 12.863], [2.909, 1.642, 9.806], [7.184, 9.766, 6.274], [5.627, 4.313, 5.646], [6.888, 3.154, 7.53], [1.098, 3.817, 12.044], [9.786, 10.264, 6.171], [10.114, 6.482, 6.55], [3.222, 9.884, 6.492], [6.782, 3.162, 5.902], [8.34, 8.106, 10.756], [0.704, 6.983, 14.446], [4.653, 4.762, 6.911], [9.652, 3.538, 6.186], [5.633, 6.035, 10.481], [9.957, 4.634, 10.189], [3.261, 10.345, 8.044], [5.496, 2.576, 9.95], [8.242, 5.577, 13.797], [2.214, 6.672, 10.044], [1.718, 9.923, 10.316], [0.172, 8.416, 13.896], [9.175, 4.836, 8.808], [6.327, 1.685, 5.411], [5.993, 0.391, 6.339], [6.946, 10.214, 10.095], [4.185, 1.922, 10.75], [0.166, 2.249, 6.045], [3.303, 5.57, 6.487], [3.133, 7.783, 10.941], [5.41, 5.811, 7.877], [2.508, 6.942, 6.904], [4.753, 0.546, 11.43], [6.307, 3.872, 15.179], [7.676, 8.884, 9.488], [2.224, 7.022, 8.496], [3.272, 8.268, 6.411], [9.987, 6.098, 8.142], [8.67, 9.215, 6.702], [1.891, 0.118, 5.87], [3.466, 7.968, 15.139], [4.352, 3.371, 7.748], [7.379, 4.175, 13.948], [10.084, 5.055, 5.739], [0.534, 0.724, 6.574], [9.06, 2.893, 11.754], [1.067, 7.062, 6.192], [3.758, 3.18, 11.689], [3.096, 5.379, 12.942], [8.748, 9.251, 8.324], [8.274, 3.358, 5.33], [9.363, 3.619, 7.769], [5.638, 2.512, 8.336], [5.944, 5.254, 15.926], [6.329, 0.008, 11.581], [8.481, 6.176, 15.253], [10.034, 4.166, 11.73], [4.597, 10.316, 5.771], [0.81, 0.624, 8.203], [6.348, 6.304, 9.077], [2.6, 4.35, 11.81], [1.69, 8.616, 11.246], [2.168, 0.381, 9.093], [7.698, 5.417, 9.072], [8.687, 8.099, 17.899], [2.581, 5.151, 10.374], [0.729, 0.948, 14.77], [2.568, 0.166, 15.623], [6.854, 8.872, 20.012], [1.658, 0.605, 23.308], [1.516, 9.654, 19.6], [-0.008, 3.26, 20.116], [3.407, 7.003, 23.74], [3.407, 9.81, 23.681], [6.906, 9.812, 23.688], [6.909, 1.754, 23.739], [3.408, 4.561, 23.686], [6.963, 8.657, 15.777], [5.193, 1.216, 19.152], [3.085, 5.952, 18.939], [8.648, 4.608, 21.732], [7.352, 0.356, 17.838], [8.656, 7.329, 21.925], [8.657, 0.607, 23.311], [5.156, 9.856, 21.727], [5.125, 3.698, 18.165], [-0.102, 8.456, 20.032], [5.146, 9.739, 19.525], [2.154, 0.884, 18.844], [1.658, 5.855, 23.313], [9.795, 2.592, 14.436], [6.888, 2.742, 16.21], [8.647, 9.856, 21.727], [1.8, 8.696, 17.75], [6.906, 4.563, 23.694], [5.157, 4.607, 21.732], [5.159, 0.606, 23.312], [7.743, 5.435, 18.242], [4.449, 5.528, 17.58], [3.404, 8.932, 20.036], [3.407, 1.751, 23.738], [-0.092, 3.192, 22.213], [0.251, 2.047, 18.412], [1.692, 4.792, 19.644], [1.655, 4.603, 21.73], [8.876, 2.92, 18.112], [3.41, 8.441, 22.21], [1.658, 2.077, 21.921], [5.158, 7.328, 21.927], [1.655, 9.852, 21.726], [2.539, 6.316, 14.615], [8.834, 4.494, 19.565], [-0.095, 9.811, 23.678], [-0.092, 7.003, 23.738], [10.172, 0.291, 19.202], [0.162, 1.498, 16.542], [-0.092, 8.44, 22.209], [5.219, 0.378, 14.99], [6.908, 3.197, 22.216], [8.695, 9.408, 19.33], [6.909, 7.005, 23.741], [3.408, 3.192, 22.212], [4.623, 9.702, 17.482], [6.761, 2.461, 18.33], [-0.091, 1.752, 23.738], [8.656, 5.858, 23.316], [5.16, 2.079, 21.927], [-0.052, 5.69, 19.229], [7.375, 6.824, 16.89], [5.159, 5.856, 23.317], [8.658, 2.08, 21.925], [-0.094, 4.562, 23.684], [5.539, 7.14, 17.691], [3.525, 2.369, 18.588], [3.218, 3.38, 20.184], [1.658, 7.326, 21.923], [1.742, 3.434, 18.118], [6.907, 8.446, 22.213], [2.337, 1.917, 13.886], [3.625, 2.346, 16.526], [5.744, 4.38, 11.278], [7.178, 3.236, 20.064], [9.198, 8.385, 13.195], [9.521, 5.24, 12.831], [6.82, -0.087, 15.976], [4.9, 7.288, 11.569], [3.12, 9.181, 16.541], [3.02, 5.361, 16.162], [7.057, 1.169, 12.372], [-0.106, 7.289, 18.354], [0.251, 9.511, 15.044], [8.089, 0.598, 14.86], [1.335, 8.867, 12.77], [6.54, 9.052, 12.362], [5.046, 3.232, 14.344], [3.912, 1.79, 14.871], [8.798, 1.652, 13.194], [8.957, 2.563, 16.167]]}, "run_times": ["melt and quench of 2 cells with the learned potential PET-MAD, 64 runs (164 atoms): 2,127 to 5,883 s each on 4 vCPUs (AMD EPYC, Intel Xeon).", "r²SCAN relaxation, 125 runs (164 atoms): 100 to 627 s each on 16 vCPUs (AMD EPYC, Intel Xeon).", "HSE06 single point, 4 runs (164 atoms): 667 to 823 s each on 16 vCPUs (AMD EPYC, Intel Xeon)."]}